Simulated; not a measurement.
{"formula": "BaIrTeO6", "space_group": "P312", "property": "band gap and magnetic moments under pressure", "method": {"name": "r²SCAN, from cells of slightly less and more volume with the shape and atoms relaxed, at 0 K", "program": "The DFT code (and the DFT code for the ground state's spin–orbit coupling)", "known_error": "In our tests of r²SCAN on nine mostly stiff crystals without moments, the gap's dE/d ln V was on average 1.0 eV from the measured one and its dE/dP 7 meV per GPa, though a soft crystal's error per GPa can be many times that, and those tests say nothing of a magnet's slopes."}, "notes": ["The slopes leave out spin–orbit coupling, which can change them.", "The remaining notes are on the crystal's structure and ground state.", "The magnetic orders were compared without spin–orbit coupling, which is strong on Ir, and can change which is lowest.", "r²SCAN can choose the wrong magnetic order, or give one to a crystal that really has none."], "caution": "Some of these results are doubtful; see the notes after them.", "values": {"gap_slope_with_pressure_meV_per_GPa": -5.9, "gap_slope_with_log_volume_eV": 0.54, "least_direct_gap_slope_with_log_volume_eV": 0.62, "log_moment_slope_with_log_volume": 0.06, "hydrostatic_bulk_modulus_GPa": 91.8}, "structure": {"cell": {"a": 5.282, "c": 5.788}, "sites": [["Ba", "1a", 0, 0, 0], ["Ir", "1d", "1/3", "2/3", 0.5], ["Te", "1f", "2/3", "1/3", 0.5], ["O", "6l", 0.3815, 0.0069, 0.6884]], "relaxed_in": "r²SCAN", "starting_structure": "a calculated one from the Alexandria database"}, "ground_state": {"method": "r²SCAN", "program": "The DFT code, and the DFT code for spin–orbit coupling, in r²SCAN's locally collinear form", "energy_above_hull_meV_per_atom": 25, "band_gap_eV": 0.47, "band_gap_with_spin_orbit_eV": 0.52, "magnetic_order": "ferromagnetic", "kind_of_order_is_decided_in_this_method": false}, "notes_on_the_results": {"notes": ["With 2% less and more volume (steps of 0.02 in ln V), and the shape and atoms relaxed, in the same magnetic order, the pressure changes by +1.92 and −1.76 GPa, which is a bulk modulus of 91.8 GPa. Each 1% of volume changes a by 0.18% and c by 0.63%.", "The r²SCAN gap changes by −10 meV when squeezed and by +12 meV when stretched, so dE/d ln V is 0.54 eV and dE/dP is −5.9 meV per GPa.", "The least direct gap changes by −11 meV when squeezed and by +13 meV when stretched, so its dE/d ln V is 0.62 eV and its dE/dP is −6.8 meV per GPa.", "The integral of the spin density's size, which is 0.12 μB per atom, changes by −0.12% when squeezed and by +0.13% when stretched, so d ln m/d ln V is 0.06. The net moment doesn't change.", "A slope of under 1 eV in the volume is within the method's error, so even its sign is unsure.", "The remaining notes are on the crystal's structure and ground state.", "The magnetic order is undecided, since an order that lay near or below parallel spins in rougher runs has no final run on this structure.", "A distortion to a lower symmetry strains the crystal by up to 0.9% and shifts atoms by up to 0.07 Å, which is averaged out in the structure that is given.", "Without a U, the gap in r²SCAN of a compound with moments on an open d shell can be several times too narrow.", "Spin–orbit coupling takes the ground state's largest spin moment from 0.46 to 0.32 μB.", "The two runs' gaps are 0.52 eV with the coupling and 0.49 eV without it. The gap with the coupling is given as it stands, so its difference from the ground state's own gap includes the change of PAW data. With the coupling, single spins ended up to 74° from their starting order and axis, so its changes include that.", "With spin–orbit coupling, Ir's spin density can point many ways within each atom, and r²SCAN has no unique form for that. The run with it takes the locally collinear form, which follows the spin's direction at each point. The gap and Ir's spin can depend strongly on that choice, and on the code. The projected form, which is the DFT code's default and takes only the spin along one axis, tends to give narrower gaps, and the multicollinear form wider ones. None is known to be the most accurate."]}, "run_times": {"this_property": ["r²SCAN relaxation in a fixed cell, 7 runs (36 atoms, 75 k-points, spin-polarised): from 2.5 min (4 steps) to 7.3 min (10 steps) on 16 vCPUs (AMD EPYC), summing to 36 min.", "r²SCAN single point, 3 runs (18 atoms, 147 k-points, spin-polarised): 34 to 37 s each on 16 vCPUs (AMD EPYC), summing to 1.8 min.", "r²SCAN single point with band energies, 3 runs (18 atoms, 147 k-points, spin-polarised): from 36 s (bands at 54 k-points) to 47 s (bands at 61 k-points) on 16 vCPUs (AMD EPYC), summing to 2.0 min.", "Together these used 11 vCPU-hours."]}}